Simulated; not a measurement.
{"formula": "Ca3Ti2O7", "space_group": "Imm2", "property": "elastic stiffness", "method": {"name": "r²SCAN, from the stresses under strains of about 1% with the atoms relaxed, at 0 K", "program": "dft", "known_error": "In our tests of r²SCAN on semiconductors and insulators without moments, the bulk modulus was typically 6% from the measured one (167 crystals), and the shear modulus 4%, mostly too high (57)."}, "notes": ["The constants are the independent ones, in Voigt's notation, with x along a and y in the plane of a and b.", "The first three moduli are a polycrystal's, as Hill's means of Reuss's and Voigt's bounds, and they give the sound speeds and the Debye temperature. The hydrostatic bulk modulus is a single crystal's, in the limit of zero pressure. The minimum conductivity is Cahill's estimate of what vibrations alone would carry in the same solid fully disordered, at high temperature, and isn't the crystal's.", "An elastically stable crystal can still have unstable vibrations.", "The remaining notes are on the crystal's structure and ground state.", "The gap in r²SCAN is typically 20 to 30% too narrow, by our tests."], "values": {"bulk_modulus_GPa": 134, "shear_modulus_GPa": 78.4, "young_modulus_GPa": 197, "poisson_ratio": 0.26, "elastically_stable": true, "elastic_constants_GPa": {"C11": 300, "C12": 103, "C13": 67.3, "C22": 277, "C23": 94.4, "C33": 161, "C44": 86.3, "C55": 69.1, "C66": 89.3}, "density_g_per_cm3": 3.76, "hydrostatic_bulk_modulus_GPa": 128, "bulk_modulus_bounds_GPa": [128, 141], "shear_modulus_bounds_GPa": [76.2, 80.5], "universal_anisotropy_index": 0.38, "bulk_over_shear_modulus": 1.71, "young_moduli_along_x_y_z_GPa": [254, 207, 125], "linear_compressibilities_along_x_y_z_per_TPa": [1.83, 1.34, 4.66], "longitudinal_sound_speed_km_per_s": 7.97, "transverse_sound_speed_km_per_s": 4.57, "mean_sound_speed_km_per_s": 5.07, "debye_temperature_K": 658, "minimum_lattice_thermal_conductivity_W_per_m_K": 1.8}, "measured": ["Measured on Ca3Ti2O7 (Cmc21): density 3.75 g/cm³ (annealed at 1200 C)."], "structure": {"cell": {"a": 3.84, "b": 19.425, "c": 3.882}, "sites": [["Ca", "2a", 0, 0, 0], ["Ca", "4d", 0, 0.1851, 0.0416], ["Ti", "4d", 0, 0.3991, 0.0499], ["O", "2b", 0, 0.5, 0.0966], ["O", "4d", 0, 0.0986, 0.5791], ["O", "4d", 0, 0.3004, 0.0902], ["O", "4d", 0, 0.4007, 0.5739]], "relaxed_in": "r²SCAN", "starting_structure": "a calculated one from the Alexandria database"}, "ground_state": {"method": "r²SCAN", "program": "dft", "energy_above_hull_meV_per_atom": 45, "magnetic_order": "none"}, "notes_on_the_results": {"notes": ["The remaining notes are on the crystal's structure and ground state.", "Another structure of this formula, one from the Materials Project in space group Cmc2_1, lies 35 meV per atom below the crystal."]}, "run_times": {"this_property": ["r²SCAN relaxation in a fixed cell for the elastic constants, 7 runs (12 atoms, 144 k-points): from 9 s (3 steps) to 19 s (6 steps) on 16 vCPUs (AMD EPYC), summing to 1.7 min."]}}